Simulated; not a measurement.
{"formula": "Ba4MnGa2S6F4", "space_group": "Cmce", "property": "refractive index and optical absorption", "method": {"name": "r²SCAN by independent particles, moved to HSE06's gap, without excitons, local fields, phonons or spin–orbit coupling", "program": "dft", "known_error": "We have no test on magnets, and in our tests on 54 other crystals with direct gaps over 1.2 eV, it missed the refractive index measured below the gap by 3% on average."}, "notes": ["In a magnet one shift for all transitions is crude, and those within an ion's own shell, which colour many such crystals, are missing.", "The onsets share the error of HSE06's gap. We have no test on such magnets, and in our tests on 44 magnetic insulators of 3d metals HSE06 missed the measured gap by 0.7 eV on average.", "The remaining notes are on the crystal's structure and ground state.", "r²SCAN can choose the wrong magnetic order, or give one to a crystal that really has none."], "caution": "The crystal's structure or ground state is in some doubt; see the notes after the results.", "values": {"refractive_index_at_long_wavelengths": 2.03, "electronic_permittivity": 4.12, "refractive_index_at_589_nm": 2.09, "refractive_index_at_589_nm_by_polarisation": {"along a": 2.06, "along b": 2.12, "along c": 2.08}, "birefringence_at_long_wavelengths": 0.04, "birefringence_at_589_nm": 0.051, "abbe_number": 26, "onset_of_direct_absorption_at_1_per_μm_eV": 4.21, "onset_above_band_gap_eV": 0.33, "onset_of_direct_absorption_at_10_per_μm_eV": 4.87, "direct_absorption_at_589_nm_per_μm": 0, "efficiency_of_an_ideal_solar_cell_0.5_μm_thick_by_direct_absorption_percent": 0.0}, "structure": {"cell": {"a": 18.794, "b": 6.157, "c": 12.826}, "sites": [["Ba", "16g", 0.1724, 0.2341, 0.3744], ["Mn", "4a", 0, 0, 0], ["Ga", "8f", 0, 0.1438, 0.6737], ["S", "8f", 0, 0.2305, 0.3431], ["S", "16g", 0.1, 0.2235, 0.1029], ["F", "8d", 0.2475, 0, 0], ["F", "8e", 0.25, 0.4827, 0.25]], "relaxed_in": "r²SCAN", "starting_structure": "a measured one from the Crystallography Open Database"}, "ground_state": {"method": "r²SCAN", "program": "dft", "energy_above_hull_meV_per_atom": 0, "magnetic_order": "antiferromagnetic"}, "notes_on_the_results": {"notes": ["Every transition is moved up by 1.22 eV, which makes the least direct gap 3.91 eV, as in HSE06. The band gap in HSE06 is 3.88 eV, and without phonons nothing is absorbed between the two.", "The transition across r²SCAN's least direct gap is forbidden or nearly so: its Kane energy 2|p|²/m is under 0.01 eV. The first transition at that point whose mean Kane energy is 1 eV or more lies 0.95 eV higher.", "Some polarisation reaches 1 per μm at 4.19 eV, and at 4.69 eV all of them do, a spread of 0.50 eV. By axis, it is first reached at 4.69 eV along a, 4.19 eV along b and 4.22 eV along c. In between, the strongest absorption falls back to 1.4 per μm, at 4.46 eV.", "Up to 11 eV, the mean ε₂, smoothed, has a peak of 7.7 at 7.9 eV.", "The remaining notes are on the crystal's structure and ground state.", "Without a U, the gap in r²SCAN of a compound with moments on an open d shell can be several times too narrow."]}, "run_times": {"this_property": ["HSE06 single point with band energies (68 atoms, 4 k-points, bands at 2 k-points, spin-polarised): 2.4 min on 32 vCPUs (AMD EPYC).", "r²SCAN single point with independent-particle optics (68 atoms, 24 k-points, 377 empty bands, spin-polarised): 2.3 h on 32 vCPUs (AMD EPYC).", "r²SCAN single point with independent-particle optics (68 atoms, 24 k-points, 1 k-point for the optics, 226 empty bands, spin-polarised): 7.0 min on 16 vCPUs (AMD EPYC).", "Together these used 78 vCPU-hours."]}}